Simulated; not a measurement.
{"formula": "RhPt3", "space_group": "Pm-3m", "property": "magnetocrystalline anisotropy and orbital moments", "method": {"name": "r²SCAN with spin–orbit coupling, by second variation with a local stand-in for r²SCAN's exchange–correlation kernel in the spins' response", "program": "dft", "known_error": "We haven't tested its orbital moments against measurements."}, "notes": ["Orbital moments are means over a site's atoms, within atomic spheres, in second variation, and positive where parallel to the atom's spin.", "The finest k-mesh has 686 points, with 46 empty bands and a smearing of 0.1 eV.", "The remaining notes are on the crystal's structure and ground state.", "The magnetic orders were compared without spin–orbit coupling, which is strong on Rh, and can change which is lowest."], "caution": "The crystal's structure or ground state is in some doubt; see the notes after the results.", "structure": {"cell": {"a": 3.913}, "sites": [["Rh", "1a", 0, 0, 0], ["Pt", "3c", 0, 0.5, 0.5]], "relaxed_in": "r²SCAN", "starting_structure": "a calculated one from the Materials Project"}, "values": {"anisotropy_constant_MJ_per_m3": null, "spin_magnetisation_T": 0.38, "orbital_moments_μB": {"spins along a": {"Rh": 0.054, "Pt": 0.069}}}, "ground_state": {"method": "r²SCAN", "program": "dft", "energy_above_hull_meV_per_atom": 10, "magnetic_order": "ferromagnetic"}, "notes_on_the_results": {"notes": ["Spin–orbit coupling is added to the collinear state by second variation. In r²SCAN the spin moments within atomic spheres are Rh 0.79, Pt 0.41 μB.", "The crystal and its order are cubic, so to second order in the coupling no direction is favoured. The fourth-order constant that is left isn't calculated. In a metal it is usually some hundredths of a MJ/m³, but can be much more where an atom has a large orbital moment.", "The remaining notes are on the crystal's structure and ground state.", "The crystal lies 10 meV per atom above another structure of this formula, one from the Materials Project in space group I4/mmm.", "DFT often gives a metal weak moments that the real one lacks, so this one's may not be real.", "Spin–orbit coupling takes the ground state's largest spin moment from 0.74 to 0.34 μB."]}, "run_times": {"this_property": ["r²SCAN single point with force-theorem magnetic anisotropy (4 atoms, 686 k-points, spin-polarised): 26 s on 4 vCPUs (Intel Xeon)."]}}